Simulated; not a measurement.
{"formula": "BaPtTeO6", "space_group": "P312", "property": "lattice thermal conductivity", "of": {"temperature_K": 600}, "method": {"name": "the phonons' Boltzmann equation with three-phonon, four-phonon and isotope scattering, and wave-like tunnelling between branches, on forces from r²SCAN", "program": "The DFT code, phono3py 4.13 and FourPhonon 1.3, with our own scripts for the force constants", "known_error": "In our test of r²SCAN near 300 K on 44 crystals that are bonded in three dimensions, it lay typically 13% above single crystals' measured values and 50% above polycrystals', and one in ten was off by a factor of 2."}, "notes": ["The crystal is taken as perfectly ordered, and any mixing of its elements on one kind of site, as in a solid solution, would usually lower the conductivity, and greatly if their masses differ widely.", "The conductivity is a mean over directions, for the perfect lattice as it is at 0 K, whether or not that survives to this temperature.", "The force constants were fitted to the forces in 158 randomly displaced supercells, with Born charges found by perturbation theory with r²SCAN.", "The strongest bonds set the cubic forces' share, which says little of a loosely held atom.", "The carriers' medians are weighted by the heat that each mode carries, and that of the free path needn't be the product of the other two. These medians follow whichever modes still carry the heat, so more scattering can raise them.", "The carriers' speed along a direction is only its part that way, and the figures that name no direction are of the mean.", "Branches are counted from the lowest at each wavevector.", "The phonons' mesh has 1,089 wavevectors, and a listed mode's share of the heat is that of all its equivalent wavevectors together. The modes nearest Γ also stand for the longer waves that the mesh misses, so their shares, and those of the lowest frequencies, depend on the mesh.", "Tunnelling between branches is in the conductivity, and is left out of the shares of the heat and of the medians.", "Wavevectors q are in the reciprocal axes of the conventional cell.", "The values leave out spin–orbit coupling.", "The remaining notes are on the crystal's structure and ground state.", "In our tests on compounds of Rh, Ir, Pd, Pt or Au with oxygen or a halogen, the gap in r²SCAN was typically 30 to 50% narrower than HSE06's, which may itself be too wide.", "With spin–orbit coupling a gap in r²SCAN is usually too narrow, so it needn't be nearer the real one than the gap without."], "structure": {"cell": {"a": 5.255, "c": 5.831}, "sites": [["Ba", "1a", 0, 0, 0], ["Pt", "1d", "1/3", "2/3", 0.5], ["Te", "1f", "2/3", "1/3", 0.5], ["O", "6l", 0.3773, 0.01, 0.6865]], "relaxed_in": "r²SCAN", "starting_structure": "a calculated one, made by putting other elements into a structure from the Materials Project or the Crystallography Open Database and relaxing it with the learned potential PET-OMat"}, "values": {"conductivity_W_per_m_K": 4.0, "conductivity_by_axis_W_per_m_K": {"a": 5.0, "b": 5.0, "c": 2.0}, "isotopically_pure_conductivity_W_per_m_K": 4.1, "conductivity_in_100_nm_grains_W_per_m_K": 3.3, "conductivity_by_axis_within_one_100_nm_grain_W_per_m_K": {"a": 4.1, "b": 4.1, "c": 1.6}, "frequency_below_which_heat_is_carried_in_100_nm_grains_cm-1": {"50%": 77, "90%": 215}, "percent_of_heat_by_the_lowest_three_branches_in_100_nm_grains": 57, "lattice_thermal_diffusivity_mm2_per_s": 1.6, "isochoric_heat_capacity_MJ_per_m3_K": 2.46, "heat_carriers": {"median_free_path_nm": 12, "median_speed_km_per_s": 2.4, "median_lifetime_ps": 6.0, "percent_of_heat_capacity_that_carries_half_the_heat": 3.2}, "heat_carriers_along_the_best_direction": {"median_speed_km_per_s": 2.0, "median_lifetime_ps": 5.5, "percent_of_heat_capacity_that_carries_half_the_heat": 2.1}, "heat_carriers_along_the_worst_direction": {"median_speed_km_per_s": 1.6, "median_lifetime_ps": 8.7, "percent_of_heat_capacity_that_carries_half_the_heat": 0.57}, "frequency_below_which_heat_is_carried_cm-1": {"50%": 67, "90%": 201}, "percent_of_heat_by_frequency_cm-1": {"0 to 50": 31, "50 to 100": 38, "100 to 150": 12, "150 to 200": 9, "200 to 250": 3, "250 to 300": 3, "over 300": 3}, "percent_of_heat_by_branch": {"1": 17, "2": 22, "3": 25, "4": 4, "5": 3, "6": 7, "7 to 27": 22}, "modes_that_carry_the_most_heat": [{"branch": 3, "at": "q = (1/11, 0, 0)", "equivalent_wavevectors": 6, "frequency_cm-1": 36, "speed_km_per_s": 5.3, "lifetime_ps": 36, "percent_of_heat": 7.8}, {"branch": 2, "at": "q = (1/11, 0, 1/9)", "equivalent_wavevectors": 12, "frequency_cm-1": 24, "speed_km_per_s": 2.5, "lifetime_ps": 36, "percent_of_heat": 3.1}, {"branch": 3, "at": "q = (1/11, 0, 1/9)", "equivalent_wavevectors": 12, "frequency_cm-1": 43, "speed_km_per_s": 4.8, "lifetime_ps": 8.0, "percent_of_heat": 2.4}, {"branch": 3, "at": "q = (0, 0, 1/9)", "equivalent_wavevectors": 2, "frequency_cm-1": 27, "speed_km_per_s": 4.1, "lifetime_ps": 38, "percent_of_heat": 1.7}, {"branch": 3, "at": "q = (1/11, 1/11, 0)", "equivalent_wavevectors": 6, "frequency_cm-1": 61, "speed_km_per_s": 4.8, "lifetime_ps": 12, "percent_of_heat": 1.6}, {"branch": 3, "at": "q = (2/11, 0, 1/9)", "equivalent_wavevectors": 12, "frequency_cm-1": 72, "speed_km_per_s": 4.1, "lifetime_ps": 8.7, "percent_of_heat": 1.5}, {"branch": 1, "at": "q = (1/11, 0, 1/9)", "equivalent_wavevectors": 12, "frequency_cm-1": 22, "speed_km_per_s": 2.8, "lifetime_ps": 13, "percent_of_heat": 1.3}, {"branch": 2, "at": "q = (1/11, 1/11, 0)", "equivalent_wavevectors": 6, "frequency_cm-1": 30, "speed_km_per_s": 2.7, "lifetime_ps": 27, "percent_of_heat": 1.1}], "heat_capacity_weighted_anharmonic_linewidth_percent_of_frequency": 1.8, "cubic_forces_at_classical_thermal_displacements_percent_of_harmonic": 19, "four_phonon_percent_of_heat_carrying_phonons_scattering": 11, "tunnelling_percent_of_conductivity": 6}, "ground_state": {"method": "r²SCAN", "program": "dft", "energy_above_hull_meV_per_atom": 0, "magnetic_order": "none"}, "notes_on_the_results": {"notes": ["The conductivity would be 12% higher without four-phonon scattering, and unchanged in the relaxation-time approximation.", "Our own correction for the longest sound waves, which phono3py's mesh samples poorly, gives 8% of the conductivity.", "The grains' walls are taken to scatter every phonon. The conductivity in grains includes 0.24 W/(m K) of tunnelling, which was calculated again with the walls' scattering added to the modes' widths. The values by axis within one grain include tunnelling.", "Tunnelling isn't calculated again for the mean values without four-phonon scattering and with one isotope of each element, but is held at 0.24 W/(m K).", "By the fitted force constants, the lowest optical mode at Γ is 90 cm⁻¹, moving the atoms mostly perpendicular to c, with 75% of its kinetic energy on Ba and 12% on Pt; and the lowest mode of the waves that double the cell, at L, is 48 cm⁻¹, moving the atoms mostly perpendicular to c, with 40% of its kinetic energy on Ba, 25% on Pt, 18% on Te and 17% on O. A mode can be low because its atoms are heavy, so these shares needn't show which atom is held most loosely.", "A separate calculation of its harmonic spectrum, by frozen waves, found no imaginary mode at its own wavevectors."]}, "run_times": {"this_property": ["Drawing of randomly displaced supercells: 2 s on 4 vCPUs (Intel Xeon).", "r²SCAN single point, 162 runs: from 5 s (27 atoms, 12 k-points) to 53 s (45 atoms, 12 k-points) on 4 vCPUs, summing to 44 min.", "r²SCAN DFPT permittivity and Born charges with their ground state (9 atoms, 5×5×5 k-mesh, further k-points of its own for the field's response): 14 s on 4 vCPUs (Intel Xeon 6975P-C).", "phono3py and FourPhonon, phonon Boltzmann transport with three-phonon scattering and randomly sampled four-phonon processes, after a fit of force constants to given forces (9 atoms, 1,089 three-phonon q-points): 4.2 min on 16 vCPUs (AMD EPYC).", "Together these used 4.1 vCPU-hours."]}}